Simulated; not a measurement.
{"film": "amorphous In–Ga–Zn oxide (In:Ga:Zn = 1:2:1)", "defect": "an oxygen vacancy", "method": "Plane-wave PAW DFT in VASP 6.6.1, with the potentials In_d, Ga_d_GW, Zn, O and H, at 450 eV, in a periodic amorphous cell of about 72 metal atoms, made self-consistent at the one k-point (¼, ¼, ¼). Each run begins with a rough one in PBEsol, which in a charged cell gives a BRMIX warning, as it starts from neutral atoms. Every run is a single point at a structure that r²SCAN relaxed in our DFT code, in a cell that a learned potential had quenched. A defect's structure is a minimum from a search about one site. It needn't be the lowest there, nor its charge the stable one. The cell has one defect for about 100 O, and a uniform background cancels any charge. Its O are matched to the perfect film's by the least movement, which also names any vacant site, and a distance from the defect is from the nearest of that site and its H. The O K edge is the absorption of X-rays by one O's 1s electron, in the dipole approximation, as the mean of three polarisations. The cell is made self-consistent, without spin, with a whole 1s electron or half of one taken from that O and from the cell, in the meta-GGA r²SCAN or LAK. With that density held, the empty levels are found at four special k-points. A line's energy is its level, plus the cost in total energy of the whole hole in the same functional, plus one constant for each method, which puts crystalline ZnO's highest peak at 537.6 eV, the median of seven published spectra, which span 1.1 eV. Lines are Gaussians, 1 eV wide at half height, and there are no vibrations or excitations of a second electron. Everything is for 528 to 548 eV. The edge is where the cross-section first reaches 0.25 Mb, the mean energy is weighted by it, and a peak is a maximum that stands out by 3% of the highest. An initial-state shift is the depth of r²SCAN's 1s level with no hole, less the mean in the perfect cell. For that, the levels of the half of the atoms that lie furthest from the defect are aligned with the perfect cell's. The O is the hydroxyl's, or at a vacancy the one within 4 Å whose level the vacancy changes most, up or down. It's compared with the O at the same site of the perfect film. A film's spectrum would be the mean over all its O. The initial-state shifts aren't corrected for the charged defect's periodic images or background. In, Ga and Zn count as bonded to O within 2.65, 2.35 and 2.5 Å, and to H within 2.45, 2.2 and 2.25, and H to O within 1.3.", "film's_making": "The film is modelled by 8 cubic, periodic and stoichiometric cells of 171 atoms, with no surface and no hydrogen of their own. A learned potential cooled each from a melt, at 10 K/ps from 1,900 to 700 K, at no pressure. r²SCAN relaxed the cells to zero pressure, though a cube keeps a shear stress of about 1 GPa, and aged them: it put a vacancy (neutral, and +2) or a proton at each O, or a hydride beside each metal atom, relaxed, undid that and relaxed again, and kept any form that was over 0.04 eV lower with no O–O or metal–metal bond. A wider search can still find lower ones. A sputtered or ALD film isn't made so, and its structure may differ.", "known_errors": "At three sites in r²SCAN with a whole hole, a 3×3×3 mesh in place of the four k-points changed the cross-section by 1% on average, and moved the edge and peaks by at most 0.1 eV, though a faint peak can come or go. No larger cell was tried, and no second code has repeated a spectrum.", "lab_check": "Six measured peaks of crystalline β-Ga₂O₃, In₂O₃ and Mg(OH)₂ were compared with our nearest ones. On the scale that we had fixed beforehand, from the highest peaks of ZnO and MgO, r²SCAN's with a whole hole were 1.0 eV off on average, or 30% of the peaks' spacing, which misses our bar of 15%. That matched different peaks of MgO, so after seeing the spectra we set the scale here on ZnO alone. On it the miss is 0.5 eV (15%) with a whole hole in either functional, which is no fresh test. Half a hole does as well on the oxides, but gives no separate first peak in the hydroxide. The heights weren't checked, and we found no measured spectrum of a film like these or of a defect.", "series": "O K edges: oxygen vacancies in amorphous In–Ga–Zn oxide (In:Ga:Zn = 1:2:1)", "cell": {"name": "cell 4, site 81", "atoms_with_no_defect": "In18 Ga36 Zn18 O99", "side_Å": 12.97, "film's_density_g/cm³": 5.66}, "charge": "+2", "metals_about_the_vacant_site_in_the_perfect_film": "In2Ga", "atoms_within_4_Å_of_the_defect_or_described_below,_by_their_numbers_in_this_cell,_xyz_in_Å": "the vacant site: 0.00 0.00 0.00; O 90: 1.35 0.48 -1.00; Ga 24: -0.23 1.46 -1.34; In 2: 1.70 -0.54 0.94; O 119: 0.76 -2.41 0.53; O 85: -2.11 -1.55 0.24; O 112: -1.77 0.64 -1.98; O 131: -0.61 2.80 -0.15; In 15: -0.85 -2.65 -0.94; O 161: -0.05 -1.58 -2.49; O 99: -1.88 0.24 2.64; O 165: 1.15 -0.33 3.02; O 77: 2.90 1.35 1.12; In 7: 1.85 -0.78 -2.76; Ga 19: -3.47 -0.46 -0.38; O 124: -3.33 1.30 0.23; O 116: 0.32 2.31 2.74; Ga 22: -1.09 -0.35 -3.43; Ga 39: -0.35 0.75 3.53; O 134: 0.05 2.61 -2.77; Ga 33: -0.54 3.46 1.56; In 13: 3.09 2.18 -0.82; Ga 18: -3.01 1.57 2.01; In 9: -2.68 -1.90 2.26", "about_this_form": ["The film doesn't go back once this defect is undone, so its changes include a lasting rearrangement."], "O": "atom 90", "is": "the most changed O within 4 Å", "neighbours_(and_how_many_O_each_metal_has)": "Ga at 1.89 Å (4 O), In at 2.22 Å (5 O), In at 2.23 Å (5 O), In at 2.44 Å (6 O)", "from_the_defect_Å": 1.75, "in_the_perfect_film": "Ga at 1.89 Å (4 O), In at 2.14 Å (6 O), In at 2.18 Å (5 O), In at 2.47 Å (6 O)", "moved_from_there_Å": 1.72, "initial-state_shift_in_r²SCAN_eV": 1.2, "of_which_the_change_from_the_perfect_film_eV": 0.81, "absorption_in_the_perfect_film": {"cross-section_in_Mb_at_every_0.5_eV_from_528_eV": {"r²SCAN, whole hole": "0.00 0.00 0.00 0.00 0.00 0.00 0.02 0.08 0.25 0.60 0.93 1.04 0.96 0.76 0.55 0.52 0.63 0.72 0.79 0.88 0.98 0.96 0.85 0.81 0.81 0.68 0.49 0.37 0.30 0.25 0.23 0.24 0.27 0.28 0.27 0.27 0.28 0.28 0.27 0.27 0.27", "r²SCAN, half a hole": "0.00 0.00 0.00 0.00 0.00 0.01 0.05 0.16 0.33 0.58 0.84 0.96 0.95 0.82 0.64 0.59 0.67 0.79 0.88 0.99 1.09 1.07 1.07 1.20 1.17 0.93 0.70 0.51 0.38 0.32 0.30 0.32 0.34 0.33 0.33 0.33 0.33 0.32 0.32 0.31 0.30", "LAK, whole hole": "0.00 0.00 0.00 0.00 0.00 0.00 0.02 0.08 0.27 0.61 0.90 0.98 0.91 0.74 0.56 0.55 0.65 0.72 0.77 0.84 0.92 0.90 0.81 0.80 0.80 0.67 0.48 0.36 0.29 0.25 0.23 0.24 0.27 0.27 0.26 0.26 0.27 0.28 0.27 0.27 0.27"}, "peaks_in_eV_(and_Mb)": {"r²SCAN, whole hole": "533.5 (1.04), 538.1 (0.99)", "r²SCAN, half a hole": "533.6 (0.96), 538.1 (1.09), 539.7 (1.22)", "LAK, whole hole": "533.4 (0.98), 538.1 (0.93)"}, "edge_eV": {"r²SCAN, whole hole": 531.99, "r²SCAN, half a hole": 531.79, "LAK, whole hole": 531.97}, "mean_energy_eV": {"r²SCAN, whole hole": 538.23, "r²SCAN, half a hole": 538.51, "LAK, whole hole": 538.22}}, "absorption_with_the_defect": {"cross-section_in_Mb_at_every_0.5_eV_from_528_eV": {"r²SCAN, whole hole": "0.00 0.00 0.00 0.00 0.00 0.00 0.01 0.05 0.31 1.00 1.39 1.42 1.21 0.77 0.55 0.50 0.54 0.60 0.60 0.58 0.57 0.54 0.52 0.53 0.52 0.47 0.49 0.50 0.47 0.42 0.39 0.39 0.41 0.39 0.35 0.35 0.34 0.32 0.31 0.30 0.30", "r²SCAN, half a hole": "0.00 0.00 0.00 0.00 0.00 0.00 0.02 0.11 0.43 0.96 1.35 1.42 1.19 0.97 0.79 0.67 0.71 0.79 0.77 0.72 0.71 0.68 0.68 0.68 0.60 0.58 0.62 0.60 0.56 0.51 0.46 0.48 0.48 0.44 0.42 0.42 0.39 0.36 0.33 0.33 0.33", "LAK, whole hole": "0.00 0.00 0.00 0.00 0.00 0.00 0.02 0.07 0.42 1.11 1.35 1.34 1.11 0.70 0.52 0.48 0.50 0.57 0.58 0.56 0.55 0.52 0.51 0.52 0.51 0.45 0.46 0.50 0.46 0.40 0.37 0.38 0.40 0.39 0.35 0.34 0.33 0.33 0.31 0.30 0.30"}, "peaks_in_eV_(and_Mb)": {"r²SCAN, whole hole": "533.3 (1.42), 536.7 (0.61)", "r²SCAN, half a hole": "533.3 (1.44), 536.6 (0.80)", "LAK, whole hole": "533.1 (1.35), 536.8 (0.58), 541.5 (0.50)"}, "edge_eV": {"r²SCAN, whole hole": 531.94, "r²SCAN, half a hole": 531.78, "LAK, whole hole": 531.83}, "mean_energy_eV": {"r²SCAN, whole hole": 538.17, "r²SCAN, half a hole": 538.29, "LAK, whole hole": 538.15}}, "change_from_the_perfect_film_eV": {"edge": {"r²SCAN, whole hole": -0.06, "r²SCAN, half a hole": -0.01, "LAK, whole hole": -0.13}, "mean energy": {"r²SCAN, whole hole": -0.06, "r²SCAN, half a hole": -0.23, "LAK, whole hole": -0.08}}, "run_times": ["r²SCAN ground state, with core levels and field gradients, in VASP, 2 runs (170 to 171 atoms): 618 to 1,137 s each on 16 vCPUs (AMD EPYC).", "r²SCAN single point with a core hole, and its absorption at that density, in VASP, 2 runs (170 to 171 atoms): 1,835 to 2,179 s each on 16 vCPUs (AMD EPYC).", "r²SCAN single point with half a core hole, and its absorption at that density, in VASP, 2 runs (170 to 171 atoms): 2,112 to 2,207 s each on 16 vCPUs (AMD EPYC).", "LAK single point with a core hole, and its absorption at that density, in VASP, 2 runs (170 to 171 atoms): 2,733 to 3,048 s each on 16 vCPUs (AMD EPYC).", "LAK ground state, with core levels and field gradients, in VASP, 2 runs (170 to 171 atoms): 567 to 652 s each on 16 vCPUs (Intel Xeon)."]}